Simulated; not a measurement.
{"formula": "MgH2", "space_group": "P4_2/mnm", "property": "an insulator's gap by self-consistent GW, with excitons in the screening", "method": {"name": "QSGW with the vertex, starting from the crystal as relaxed in r²SCAN", "program": "VASP 6.6.1; our DFT code", "as_run": ["QSGW with the vertex, by VASP on top of our DFT code's G₀W₀, on the structure that r²SCAN relaxed in our DFT code, without spin–orbit coupling or phonons. Starting from HSE06, the levels and orbitals are iterated in both G and the screening, first plainly and then with the attraction between electrons and holes in the screening."], "by_quantity": ["band gap, least direct gap: QSGW with the vertex"], "in_general": "Quasiparticle self-consistent GW, with a vertex that adds the attraction between electrons and holes to its screening, and so removes most of plain QSGW's excess. A like method missed measured gaps by 0.3 eV on average over 101 crystals (Großmann and colleagues, 2025). Spin–orbit coupling and phonons, which both narrow gaps, are left out. Our DFT code calculates the first step and VASP the further cycles. Our own scripts extrapolate the first step in plane waves and k-points, add the cycles' change, corrected for their coarse mesh, and interpolate onto denser bands.", "caveats": ["The vertex's step is from 16 k-points, with 4 filled bands and 77 empty ones. The numerical error is about ±0.19 eV, its largest part from the vertex's bands and cycles."]}, "notes": ["QSGW with the vertex, by VASP on top of our DFT code's G₀W₀, on the structure that r²SCAN relaxed in our DFT code, without spin–orbit coupling or phonons. Starting from HSE06, the levels and orbitals are iterated in both G and the screening, first plainly and then with the attraction between electrons and holes in the screening.", "The attraction between electrons and holes makes the electrons screen more strongly, and that is what narrows the gap."], "structure": {"cell": {"a": 4.484, "c": 2.997}, "sites": [["Mg", "2a", 0, 0, 0], ["H", "4f", 0.3047, 0.3047, 0]], "relaxed_in": "r²SCAN", "starting_structure": "a measured one from the Crystallography Open Database"}, "values": {"band_gap_by_QSGW_with_the_vertex_in_eV": 6.39, "least_direct_gap_by_QSGW_with_the_vertex_in_eV": 7.29}, "notes_on_the_results": {"notes": ["Band gap by QSGW with the vertex: 6.39 eV, indirect, from a point near k = (0.14, 0.14, 0) to a point near k = (0.39, 0.39, 0.5). The least direct gap is 7.29 eV, at a point near k = (0.36, 0.36, 0.5). Here k is in the reciprocal axes of the conventional cell.", "Between the two edge states HSE06 gives a gap of 4.84 eV, one step of GW from it gives 6.54, QSGW gives 7.39 and QSGW with the vertex gives 6.39."], "on_the_method": {"uncertainty_of_the_calculation": {"band gap": "0.19 eV"}}}, "run_times": {"this_calculation": ["Our DFT code, G₀W₀@HSE06 quasiparticle energies with their ground state, 2 runs (6 atoms, 149 bands, 100 eV screening cutoff): 45 s (64 k-points) and 4.2 min (128 k-points) on 4 vCPUs.", "Our DFT code, G₀W₀@r²SCAN quasiparticle energies with their ground state, 4 runs (6 atoms, 8 k-points): from 9 s (149 bands, 100 eV screening cutoff) to 5.9 min (1,107 bands, 400 eV screening cutoff) on 4 vCPUs, summing to 7.9 min.", "Our DFT code, r²SCAN single point with band energies (6 atoms, 144 k-points, bands at 22 k-points): 1 s on 4 vCPUs (AMD EPYC)."]}}